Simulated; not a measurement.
{"formula": "CdUO4", "space_group": "Cmmm", "property": "refractive index and optical absorption", "method": {"name": "r²SCAN by independent particles, moved to HSE06's gap, without excitons, local fields, phonons or spin–orbit coupling", "program": "dft", "known_error": "In our tests on 54 crystals with direct gaps over 1.2 eV, it missed the refractive index measured below the gap by 3% on average, while Abbe numbers were about a quarter too high, and absorption near the edge was often only half the measured."}, "notes": ["The onsets share the error of HSE06's gap. In our three tests on gaps that end in an empty f level, HSE06 without spin–orbit coupling lay 0 to 1.1 eV above the measured optical gap.", "Coordinates of k are in the reciprocal axes of the conventional cell.", "The remaining notes are on the crystal's structure and ground state.", "Where empty 5f levels set the gap, that in r²SCAN can be far narrower than a hybrid functional's, and we haven't tested it against measurement.", "With spin–orbit coupling a gap in r²SCAN is usually too narrow, so it needn't be nearer the real one than the gap without."], "caution": "Some of these results are doubtful; see the notes after them.", "values": {"refractive_index_at_long_wavelengths": 2.11, "electronic_permittivity": 4.47, "refractive_index_at_589_nm": 2.18, "refractive_index_at_589_nm_by_polarisation": {"along a": 2.23, "along b": 2.0, "along c": 2.29}, "birefringence_at_long_wavelengths": 0.264, "birefringence_at_589_nm": 0.299, "abbe_number": 24, "onset_of_direct_absorption_at_1_per_μm_eV": 4.02, "onset_above_band_gap_eV": 0.16, "onset_of_direct_absorption_at_10_per_μm_eV": 4.44, "direct_absorption_at_589_nm_per_μm": 0, "efficiency_of_an_ideal_solar_cell_0.5_μm_thick_by_direct_absorption_percent": 0.0}, "structure": {"cell": {"a": 6.871, "b": 7.059, "c": 3.526}, "sites": [["Cd", "2a", 0, 0, 0], ["U", "2c", 0.5, 0, 0.5], ["O", "4h", 0.217, 0, 0.5], ["O", "4i", 0, 0.32, 0]], "relaxed_in": "r²SCAN", "starting_structure": "a measured one from the Crystallography Open Database"}, "ground_state": {"method": "r²SCAN", "program": "dft", "energy_above_hull_meV_per_atom": 0, "magnetic_order": "none"}, "notes_on_the_results": {"notes": ["Every transition is moved up by 1.64 eV, which makes the least direct gap 3.91 eV, as in HSE06. The band gap in HSE06 is 3.86 eV, and without phonons nothing is absorbed between the two.", "The transition across r²SCAN's least direct gap, at the zone-boundary point k = (0, 1, 0), is forbidden or nearly so: its Kane energy 2|p|²/m is under 0.01 eV. The first transition at that point whose mean Kane energy is 1 eV or more lies 2.14 eV higher.", "Some polarisation reaches 1 per μm at 3.99 eV, and at 4.46 eV all of them do, a spread of 0.47 eV. By axis, it is first reached at 4.46 eV along a, 4.05 eV along b and 3.99 eV along c.", "Up to 11 eV, the mean ε₂, smoothed, has peaks of 4.1 at 4.7 eV, 3.9 at 5.5 eV, 4.2 at 6.1 eV and 7.0 at 8.0 eV.", "With an empty 5f shell, the real absorption can begin far under HSE06's gap. UO₃'s begins about 1 eV under it (Wei et al., Chem. Sci. 16, 6744, 2025), and uranyl salts absorb from 2.5 eV (Skrodzki et al., Sci. Rep. 8, 11629, 2018), though our HSE06 gives UO₂F₂ a gap of 5.0 eV. If p, d or f levels of uranium form a band edge, spin–orbit coupling mixes them, which can brighten a weak or forbidden transition, though not one that parity forbids, and can shrink the spread between polarisations. r²SCAN misplaces the f levels of uranium, so the transitions from or to them are unreliable.", "Spin–orbit coupling, which is left out, narrows the least direct gap by 0.37 eV, and may move the onsets by as much."]}, "run_times": {"this_property": ["HSE06 single point with band energies (6 atoms, 128 k-points, bands at 1 k-point): 21 s on 16 vCPUs (AMD EPYC).", "r²SCAN single point with independent-particle optics, 2 runs (6 atoms, 180 k-points): 8 s (1 k-point for the optics, 22 empty bands) and 1.7 min (31 empty bands) on 4 vCPUs (AMD EPYC).", "Together these used 13 vCPU-minutes."]}}